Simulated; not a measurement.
{"formula": "Cu2Cr3TaS8", "space_group": "Pmma", "property": "relaxed structure and formation energy", "method": {"name": "r²SCAN", "program": "dft", "known_error": "On magnetic metals in our tests, it missed measured formation enthalpies by 0.08 eV per atom and volumes by 2% on average. Its competing phases and elements may have used any of our builds. Put on one zero, their energies agreed within 0.13 meV per atom in nine of ten, but about one magnetic run in fifty ended in another state."}, "notes": ["A learned potential took the relaxation's first steps, and DFT finished it. No distortion of lower symmetry was looked for, except any that an order of spins or orbitals brings, so the crystal may be unstable against one.", "The values with spin–orbit coupling rest on a further run, with no atom moved and the spins started along c. All the others leave it out.", "The hull is built from a list of measured and predicted phases of these elements, in the same method. Most of those were relaxed by a learned potential and then loosely by DFT, which in a few left the potential's cell as it was.", "In our tests the cohesive energies of 22 transition metals missed by 0.4 eV per atom on average, and a compound carries its elements' errors in proportion.", "The states at the Fermi level are averaged over about 0.1 eV.", "A label such as Cu1 counts that element's sites, in the structure's order.", "The formation energy is relative to fcc Cu, antiferromagnetic bcc Cr, bcc Ta and orthorhombic S₈.", "Without a U, r²SCAN can turn an insulating sulfide or selenide with moments into a metal, as r²SCAN did GaV₄S₈ in our tests, though most such metals had no gap in HSE06 either.", "r²SCAN can give a metal moments that are too large, or that the real one lacks, and can choose the wrong order."], "values": {"formation_energy_eV_per_atom": -0.958, "energy_above_hull_meV_per_atom": 14, "cohesive_energy_eV_per_atom": 4.52, "band_gap_eV": 0.0, "states_at_fermi_level_per_eV_per_atom": 0.23, "unenhanced_sommerfeld_coefficient_mJ_per_K2_per_mol_of_atoms": 0.54, "density_g_per_cm3": 4.88, "volume_Å3_per_atom": 17.5, "magnetic_order": "antiferromagnetic", "kind_of_order_is_decided_in_this_method": true, "net_moment_μB_per_formula_unit": 0.0, "formation_energy_with_spin_orbit_eV_per_atom": -0.957, "band_gap_with_spin_orbit_eV": 0.0, "states_at_fermi_level_with_spin_orbit_per_eV_per_atom": 0.23, "dimensions_of_bonding": 3, "is_polar": false, "nearest_neighbours_Å": {"Cu–S": 2.23, "Cr–S": 2.37, "Ta–S": 2.44}, "neighbours": {"Cu1 and Cu2": "4 S at 2.23 to 2.29 Å [CuS₄ tetrahedron, angles 105 to 115°]", "Cr1 and Cr2": "6 S at 2.37 to 2.46 Å [CrS₆ octahedron, angles 84 to 95°]", "Ta": "6 S (2 at 2.44 and 4 at 2.47 Å) [TaS₆ octahedron]", "S1 and S3": "1 Cu at 2.23 to 2.25 Å and 3 Cr at 2.37 to 2.40 Å", "S2": "1 Cu at 2.29 Å, 1 Ta at 2.44 Å and 2 Cr at 2.44 Å", "S4": "1 Cu at 2.27 Å, 1 Cr at 2.46 Å and 2 Ta at 2.47 Å"}, "shortest_distances_of_other_pairs_Å": {"Cr–Cr": 3.49, "Ta–Ta": 3.49, "Cr–Ta": 3.52, "Cu–Cr": 3.99}, "lowest_mixture_of_other_formulas": [{"formula": "CuCr2S4", "space_group": "Fd-3m", "share_of_atoms": 0.7, "formation_energy_eV_per_atom": -0.89, "structure_is_from": "the Materials Project"}, {"formula": "CrTa4S8", "space_group": "P6_3/mmc", "share_of_atoms": 0.186, "formation_energy_eV_per_atom": -1.265, "structure_is_by_analogy": true}, {"formula": "Cu3TaS4", "space_group": "P-43m", "share_of_atoms": 0.114, "formation_energy_eV_per_atom": -0.722, "structure_is_from": "the Materials Project"}], "energy_above_that_mixture_meV_per_atom": -17}, "structure": {"cell": {"a": 6.975, "b": 7.099, "c": 9.898}, "sites": [["Cu", "2e", 0.25, 0, 0.3621], ["Cu", "2f", 0.25, 0.5, 0.1125], ["Cr", "2a", 0, 0, 0], ["Cr", "4k", 0.25, 0.2487, 0.7502], ["Ta", "2d", 0, 0.5, 0.5], ["S", "4i", 0.0203, 0, 0.7582], ["S", "4j", 0.0106, 0.5, 0.7462], ["S", "4k", 0.25, 0.2326, 0.9898], ["S", "4k", 0.25, 0.2543, 0.5013]], "relaxed_in": "r²SCAN", "before_relaxation": {"source": "a calculated one from the Materials Project", "space_group": "P222_1", "cell": {"a": 7.112, "b": 9.973, "c": 6.96}, "sites": [["Cu", "2c", 0, 0.1114, 0.25], ["Cu", "2d", 0.5, 0.3615, 0.25], ["Cr", "2a", 0.5022, 0, 0], ["Cr", "4e", 0.2504, 0.2505, 0.7531], ["Ta", "2b", 0.0141, 0.5, 0], ["S", "4e", 0.0032, 0.2541, 0.5107], ["S", "4e", 0.2478, 0.4963, 0.7462], ["S", "4e", 0.268, 0.0122, 0.7518], ["S", "4e", 0.4974, 0.2393, 0.5207]]}}, "notes_on_the_results": {"notes": ["The crystal's relaxation began in space group P222_1 with 28 atoms in the primitive cell, and ended within 0.03 Å of the higher symmetry of space group Pmma.", "Through its 4 S, Cu1 shares corners with 8 Cr and 4 Ta. Through its 4 S, Cu2 shares corners with 10 Cr and 2 Ta. Through its 6 S, Cr1 shares edges with 6 Cr, and corners with 6 Cu. Through its 6 S, Cr2 shares edges with 4 Cr and 2 Ta, and corners with 6 Cu. Through its 6 S, Ta shares edges with 4 Cr and 2 Ta, and corners with 6 Cu.", "The crystal lies 14 meV per atom above another structure of this formula, one from the Materials Project in space group Pmna. That structure has a formation energy of −0.972 eV per atom and 17.5 Å³ per atom, and is listed with 28 atoms in its primitive cell. On its own mesh of k-points, that structure's gap is 0.2 eV in r²SCAN (a full calculation may find another magnetic order, and a gap that differs by about 1 eV)."]}, "run_times": {"relaxation_and_ground_state": ["The learned potential PET-OMat, first guess at the structure, which DFT may not use (28 atoms): 10 s on 4 vCPUs (AMD EPYC).", "r²SCAN single point (28 atoms, 24 k-points, spin-polarised): 39 s on 4 vCPUs (AMD EPYC).", "r²SCAN single point, 31 runs (light settings): from 13 s (28 atoms, 96 k-points) to 2.5 min (56 atoms, 48 k-points, spin-polarised) on 16 vCPUs, summing to 29 min.", "r²SCAN relaxation, 12 runs (spin-polarised): from 62 s (28 atoms, 90 k-points, 6 steps) to 9.0 min (56 atoms, 50 k-points, 6 steps) on 16 vCPUs, summing to 33 min.", "r²SCAN single point with band energies (56 atoms, 96 k-points, bands at 84 k-points, spin-polarised): 5.2 min on 16 vCPUs (AMD EPYC).", "r²SCAN single point with density of states (56 atoms, 18 k-points, 144-point k-mesh for the density of states, spin-polarised): 1.8 min on 16 vCPUs (AMD EPYC).", "r²SCAN+SOC single point with density of states (56 atoms, 18 k-points, 144-point k-mesh for the density of states): 2.6 min on 16 vCPUs (AMD EPYC).", "Together these used 19 vCPU-hours."]}}